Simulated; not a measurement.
{"formula": "ScNi2Al5", "space_group": "I4/mmm", "property": "electric field gradients and quadrupole couplings", "method": {"name": "r²SCAN", "program": "our DFT code", "known_error": "In our tests on 74 crystals, 83 quadrupole couplings of various elements lay typically 10% from the measured ones, and within 25% four times in five, though small ones can be far off."}, "notes": ["The gradients are for atoms at rest. Vzz is the tensor's principal value of largest size. A coupling is the size of eQVzz/h, for the isotope's tabulated quadrupole moment Q (Stone, IAEA, INDC(NDS)-0833, 2021). A site's number counts its element's sites in the structure's order.", "The gradient at Ni is less sure than the known error says. In our repeats of gradients over 0.3 × 10²¹ V/m² that passed our other checks, our DFT code's and VASP's sizes differed by over a quarter at 17 of 48 sites of Ni and 12 of 44 of Ir, against 4% of all others."], "caution": "Some of these results are doubtful; see the notes after them.", "structure": {"cell": {"a": 3.989, "c": 14.583}, "sites": [["Sc", "2a", 0, 0, 0], ["Ni", "4e", 0, 0, 0.2393], ["Al", "2b", 0, 0, 0.5], ["Al", "8g", 0, 0.5, 0.148]], "relaxed_in": "r²SCAN", "starting_structure": "a calculated one from the Alexandria database"}, "values": {"sites": {"Sc": {"Vzz_1e21_V_per_m2": 0.23, "asymmetry": 0.0, "isotope": "45Sc", "quadrupole_coupling_size_MHz": 1.22, "highest_NQR_line_MHz": 0.262}, "Ni": {"Vzz_1e21_V_per_m2": -1.29, "asymmetry": 0.0, "isotope": "61Ni", "quadrupole_coupling_size_MHz": 5.05, "highest_NQR_line_MHz": 2.53}, "Al1": {"Vzz_1e21_V_per_m2": 2.16, "asymmetry": 0.0, "Vzz_axis": "along c", "isotope": "27Al", "quadrupole_coupling_size_MHz": 7.66, "highest_NQR_line_MHz": 2.3}, "Al2": {"Vzz_1e21_V_per_m2": 1.59, "asymmetry": 0.37, "Vzz_axis": "at right angles to c", "isotope": "27Al", "quadrupole_coupling_size_MHz": 5.65, "highest_NQR_line_MHz": 1.65}}}, "ground_state": {"method": "r²SCAN", "program": "our DFT code", "energy_above_hull_meV_per_atom": 33, "magnetic_order": "none"}, "notes_on_the_results": {"notes": ["By Löwdin's projections, Al1's p orbital along the axis of Vzz holds 0.63 electrons, and the two across it 0.79 each on average; Al2's p orbital along the axis of Vzz holds 0.72 electrons, and the two across it 0.82 each on average. These counts move charge from anions to cations, so they compare only between sites with like neighbours, and to about 0.03 electron. In our tests an imbalance of under 0.2 electron followed the gradient poorly.", "At Sc and Ni, a coarser mesh of k-points may change the gradient by up to a quarter, or by 0.04 × 10²¹ V/m² where it is small."]}, "run_times": {"this_property": ["Our DFT code, r²SCAN single point with electric field gradients (8 atoms, 3,456 k-points): 11 s on 16 vCPUs (AMD EPYC).", "Our DFT code, r²SCAN single point with electric field gradients (8 atoms, 1,728 k-points): 17 s on 4 vCPUs (AMD EPYC).", "Our DFT code, r²SCAN single point (8 atoms, 800 k-points): 11 s on 4 vCPUs (AMD EPYC).", "Together these used 4.8 vCPU-minutes."]}}